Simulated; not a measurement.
{"formula": "Fe2Rh3Cu", "space_group": "P4/mmm", "property": "magnetic ground state among collinear orders", "method": {"name": "r²SCAN", "program": "dft", "known_error": "On metals of V to Ni other than oxides and halides in our tests, it told rightly whether a magnet has a net moment or is an antiferromagnet in 82 of 96, made strong magnets' net moments 14% too large on average, and gave moments to 13 of 22 that have no magnetic order. Its competing phases and elements may have used any of our builds. Put on one zero, their energies agreed within 0.13 meV per atom in nine of ten, but about one magnetic run in fifty ended in another state."}, "notes": ["The moments are spins alone, and a site's is that within a sphere whose radius is about 0.4 of its atom's shortest bond.", "A label such as Rh1 counts that element's sites, in the structure's order.", "Moments that are too large can reverse the polarisation's sign, as they do in iron.", "r²SCAN puts the magnetic metals Cr, Fe and Co too low in energy beside many of their compounds, so one that has been made can seem unstable, most of all where that element is among its competing phases.", "In our tests r²SCAN made most magnetic metals' net moments too large, a few by over half. A weak moment can be several times too large, and even a large one may not be real."], "caution": "Some of these results are doubtful; see the notes after them.", "structure": {"cell": {"a": 2.999, "c": 8.793}, "sites": [["Fe", "2g", 0, 0, 0.1734], ["Rh", "1c", 0.5, 0.5, 0], ["Rh", "2h", 0.5, 0.5, 0.3326], ["Cu", "1b", 0, 0, 0.5]], "relaxed_in": "r²SCAN", "starting_structure": "a calculated one from the Alexandria database"}, "values": {"magnetic_order": "ferromagnetic", "kind_of_order_is_decided_in_this_method": true, "net_moment_μB_per_formula_unit": 9.44, "magnetisation_T": 1.39, "site_moments_μB": {"Fe": 3.41, "Rh1": 1.06, "Rh2": 0.89, "Cu": 0.08}, "spin_polarisation_at_fermi_level_percent": -49, "list_of_orders": [{"order": "parallel spins", "energy_meV_per_magnetic_atom": 0}, {"order": "spins opposed in none of the Fe–Fe pairs at 3.00 Å, none at 3.05 Å and all at 5.74 Å", "energy_meV_per_magnetic_atom": 35}, {"order": "spins opposed in none of the Fe–Fe pairs at 3.00 Å, all at 3.05 Å and none at 5.74 Å", "energy_meV_per_magnetic_atom": 130}, {"order": "spins opposed in 1/4 of the Fe–Fe pairs at 3.00 Å, none at 3.05 Å and none at 5.74 Å", "energy_meV_per_magnetic_atom": 152}, {"order": "spins opposed in all of the Fe–Fe pairs at 3.00 Å, all at 3.05 Å and none at 5.74 Å", "energy_meV_per_magnetic_atom": 218}]}, "ground_state": {"method": "r²SCAN", "program": "dft", "energy_above_hull_meV_per_atom": 8}, "notes_on_the_results": {"notes": ["By their coarse meshes of k-points, the list's energies can be several meV off.", "The polarisation is averaged over about 0.1 eV, and is negative since it favours the minority spin.", "The crystal's relaxation moved far from the starting structure.", "This is the lowest state found from 20 collinear starts. The list's distances and energies, per Fe, are from rougher runs with fewer k-points, on the structure relaxed from parallel spins. With the two compared states relaxed and with the full k-points, the best other state lies 27 meV per Fe higher. The list leaves out further states, from +172 up.", "The ground state leaves out spin–orbit coupling, which is strong on Rh, and can change or remove the moments, and with them the order and any gap."]}}